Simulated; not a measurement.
{"formula": "NiRu4Ga5", "space_group": "P4/mmm", "property": "orbital make-up of the electronic states", "method": {"name": "r²SCAN, with Löwdin's projections of the states", "program": "our DFT code", "known_error": "In our tests on 61 crystals, our DFT code and VASP agreed within 0.05 eV on a centre and 1 point on a share nine times in ten, but another choice of orbitals often changes a share by 10 to 60% of itself, and typically moves a centre by 0.1 eV, or by 0.3 for an early metal's d and 0.7 for a metal's p."}, "notes": ["Our DFT code projects the states on free atoms' orbitals, made orthogonal by Löwdin's method, and our own script averages over energy, so counts and shares are approximate.", "A shell's centre is the mean energy of the middle 80% of its filled states, over all its element's atoms, and its marks are the means around their 10% and 90% points. Its count includes its share of the bonds, so a formally empty shell has one too.", "Energies are from the Fermi level, and states are counted down to −12 eV, or −17 for Ga 4s and Ga 4p. A shell may have gaps between its marks, so its centre is a mean and needn't be a level. Weight in a distant band can pull a mark far out, and the centre too.", "Densities of states are of both spins, and are converged to about 5%, except beside narrow peaks and in dips. Those at the Fermi level are averaged over about 0.1 eV, so beside a steep edge they take in its tail.", "The rest of the states lies in shells that aren't named, such as most elements' outer s, or in no orbital, as between the atoms. Most metals' empty p shells aren't projected on, so their neighbours' counts and shares take in part of that weight."], "structure": {"cell": {"a": 3, "c": 14.666}, "sites": [["Ni", "1a", 0, 0, 0], ["Ru", "2g", 0, 0, 0.1921], ["Ru", "2g", 0, 0, 0.398], ["Ga", "1d", 0.5, 0.5, 0.5], ["Ga", "2h", 0.5, 0.5, 0.0956], ["Ga", "2h", 0.5, 0.5, 0.2962]], "relaxed_in": "r²SCAN", "starting_structure": "a calculated one from the Alexandria database"}, "values": {"filled_shells": {"Ni 3d": {"electrons_per_atom": 8.9, "centre_eV": -2.04, "lower_mark_eV": -3.6, "upper_mark_eV": -1.0}, "Ru 4d": {"electrons_per_atom": 7.5, "centre_eV": -2.11, "lower_mark_eV": -5.1, "upper_mark_eV": -0.4}, "Ga 4s": {"electrons_per_atom": 1.0, "centre_eV": -7.58, "lower_mark_eV": -9.9, "upper_mark_eV": -4.8}, "Ga 4p": {"electrons_per_atom": 2.1, "centre_eV": -4.17, "lower_mark_eV": -8.3, "upper_mark_eV": -1.3}}, "states_at_the_fermi_level_per_eV_per_atom": 0.72, "mean_states_per_eV_per_atom_in_ranges_from_the_fermi_level": {"−1.5 to 0 eV": 1.1, "−0.3 to 0 eV": 0.8, "0 to 0.3 eV": 0.49, "0 to 1.5 eV": 0.31}, "shares_at_the_fermi_level_percent": {"Ru 4d": 82, "Ga 4p": 9, "Ni 3d": 5, "Ga 4s": 1, "the rest": 3}, "states_at_the_fermi_level_per_eV_per_atom_of_its_element": {"Ni 3d": 0.37, "Ru 4d": 1.46, "Ga 4s": 0.012, "Ga 4p": 0.13}}, "ground_state": {"method": "r²SCAN", "program": "our DFT code", "energy_above_hull_meV_per_atom": 29, "magnetic_order": "none"}, "notes_on_the_results": {"notes": ["Within 1.5 eV of the Fermi level the density of states, per eV and atom and averaged over about 0.1 eV, is highest (1.30) at −1.25 eV. It stays above half of that from −2.33 to +0.08 eV, which reaches beyond those 1.5 eV. Within 1.5 eV of the Fermi level it is lowest (0.23) at +0.80 eV."]}, "run_times": {"this_property": ["Our DFT code, r²SCAN single point with density of states (10 atoms, 432 k-points, 2,420-point k-mesh for the density of states): 19 s on 16 vCPUs (AMD EPYC)."]}}